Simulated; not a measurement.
{"formula": "PuF3", "space_group": "P6_3/mmc", "property": "effective masses", "method": {"name": "r²SCAN without spin–orbit coupling or phonons, as the bare bands' conductivity masses, averaged over each edge's carriers at 300 K", "program": "Our DFT code and BoltzTraP2 26.3.1"}, "notes": ["A carrier's mass is the harmonic mean over directions.", "The distance to the next band is the least at one k-point, among the states within 0.1 eV of the edge.", "A density-of-states mass is that of one band with both spins which would hold as many carriers.", "The moments are held in their order, which a real crystal may have lost at 300 K. Another order, even of nearly the same energy, can halve or double a heavy mass.", "Values are capped at 50 mₑ. A heavier mass is only rough, and the interpolation's noise can make it far too light.", "In reality an actinide's 5f bands are much changed by spin–orbit coupling and by correlation, which are left out, so the figures for any edge that is made of them are only a rough guide.", "Coordinates of k are in the reciprocal axes of the conventional cell.", "The remaining notes are on the crystal's structure and ground state.", "A real form can lie above another if it is made at high pressure or temperature. DFT can also misrank two forms, as r²SCAN puts rutile above anatase, and hcp Co above bcc.", "A partly filled 5f shell has several states in r²SCAN, and a calculation can end in one that is up to 0.1 eV per atom above the lowest, with another gap and another ranking of the magnetic orders.", "r²SCAN puts the filled 5f levels of plutonium too high and the empty ones too low, so the real gap may be much wider than r²SCAN's, as it was by 1.5 to 2 eV in our tests of three dioxides.", "With spin–orbit coupling a gap in r²SCAN is usually too narrow, so it needn't be nearer the real one than the gap without.", "r²SCAN can choose the wrong magnetic order, or give one to a crystal that really has none."], "caution": "Some of these results are doubtful; see the notes after them.", "values": {"electron_mass_mₑ": 19, "electron_masses_by_direction_mₑ": {"in the ab plane": 21, "along c": 17}, "electron_density_of_states_mass_mₑ": 17, "effective_density_of_conduction_states_at_300_K_per_cm3": 1.7e+21, "conduction_bottom_at": "A", "distance_to_the_next_conduction_band_of_its_spin_eV": 0.0, "distance_to_the_conduction_bottom_of_the_other_spin_eV": 1.73, "hole_mass_mₑ": 46, "hole_masses_by_direction_mₑ": {"in the ab plane": "over 50", "along c": 39}, "hole_density_of_states_mass_mₑ": 28, "effective_density_of_valence_states_at_300_K_per_cm3": 3.7e+21, "valence_top_at": "K", "distance_to_the_next_valence_band_of_its_spin_eV": 0.0, "distance_to_the_valence_top_of_the_other_spin_eV": "over 3"}, "structure": {"cell": {"a": 4.103, "c": 7.166}, "sites": [["Pu", "2c", "1/3", "2/3", 0.25], ["F", "2b", 0, 0, 0.25], ["F", "4f", "1/3", "2/3", 0.579]], "relaxed_in": "r²SCAN", "starting_structure": "a calculated one from the Materials Project"}, "ground_state": {"method": "r²SCAN", "program": "our DFT code", "energy_above_hull_meV_per_atom": 15, "magnetic_order": "ferromagnetic", "kind_of_order_is_decided_in_this_method": false}, "repeats": [{"of": "a calculation of effective masses", "report": ["Carrier masses, on the structure that our DFT code relaxed, by BoltzTraP2 on VASP's bands in r²SCAN without spin–orbit coupling, whose gap is 1.06 eV. They are averaged over the carriers in all of a band edge's valleys at 300 K, with one relaxation time.", "Electrons, whose edge lies at A: 21.6 mₑ in the ab plane and 18.9 along c, with a harmonic mean of 20.6. Their density-of-states mass, that of one band with both spins which would hold as many carriers as all their valleys do, is 17.4 mₑ. Two bands of one spin meet at the edge. The other spin's edge lies about 1.84 eV higher.", "Holes, whose edge lies at K: 53 mₑ in the ab plane and 35.6 along c, with a harmonic mean of 45.6. Their density-of-states mass, that of one band with both spins which would hold as many carriers as all their valleys do, is 26.6 mₑ. At the edge's own wavevector, the next band of its spin lies 0.09 eV lower. Among the states within 0.1 eV of the edge, that vertical distance falls to zero. The other spin's edge lies about 4.49 eV lower.", "A mass over 50 mₑ is only rough, and the interpolation's noise can make it far too light.", "Each run chooses its own uniform k-mesh, which here has 600 points, so part of any difference from another run may be the mesh's.", "In reality an actinide's 5f bands are much changed by spin–orbit coupling and by correlation, which are left out, so the figures for any edge that is made of them are only a rough guide."], "run_times": {"this_calculation": ["BoltzTraP2, band interpolation and Boltzmann transport (8 atoms, 8 bands, 75 irreducible k-points): 9 s on 4 vCPUs (AMD EPYC)."]}}], "notes_on_the_results": {"notes": ["Two bands of one spin meet at the conduction bottom.", "Holes, whose edge lies at K: 50 mₑ in the ab plane and 38.6 along c, with a harmonic mean of 45.8. Their density-of-states mass, that of one band with both spins which would hold as many carriers as all their valleys do, is 27.9 mₑ. At the edge's own wavevector, the next band of its spin lies 0.08 eV lower. Among the states within 0.1 eV of the edge, that vertical distance falls to zero. The other spin's edge lies about 4.27 eV lower.", "HSE06 puts the conduction bottom near k = (0, 0, 0.39), so the electrons' masses may differ from these.", "HSE06 puts the valence top near k = (0, 0, 0.39), so the holes' masses may differ from these.", "The gap of these bands, 1.07 eV, is well under HSE06's, 3.74, so their edges may be other states than the real ones, or have other shapes.", "The remaining notes are on the crystal's structure and ground state.", "The crystal lies 15 meV per atom above another structure of this formula, one built by analogy with a form of NdF₃, in space group P-3c1.", "The ground state's moments on plutonium are the spins alone, without the orbital moments that spin–orbit coupling brings. The real moments on plutonium, and their order, may be quite different, or they may vanish.", "The magnetic order is undecided, since the lowest states are too close to rank with confidence."], "on_the_method": {"known_error": "We have no test on magnets or on bands as narrow as its electrons' and holes', whose masses depend strongly on the functional, and whose real carriers often hop as small polarons."}}, "run_times": {"this_property": ["Our DFT code, r²SCAN single point with band energies, 2 runs (8 atoms, 486 k-points, spin-polarised): 25 s (bands at 56 k-points) and 33 s (bands at 62 k-points) on 4 vCPUs (AMD EPYC).", "Our DFT code, r²SCAN single point with band energies, 2 runs (8 atoms, 486 k-points, bands at 320 k-points, spin-polarised): 21 to 24 s each on 16 vCPUs (AMD EPYC).", "BoltzTraP2, band interpolation and Boltzmann transport (8 atoms, 8 bands, 78 irreducible k-points): 10 s on 4 vCPUs (AMD EPYC).", "Together these used 17 vCPU-minutes."]}}